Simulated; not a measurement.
{"formula": "K4GeO4", "space_group": "P2_1/c", "property": "elastic stiffness", "method": {"name": "r²SCAN, from the stresses under strains of about 1% with the atoms relaxed, at 0 K", "program": "dft", "known_error": "In our tests of r²SCAN on semiconductors and insulators without moments, the bulk modulus was typically 6% from the measured one (167 crystals), and the shear modulus 4%, mostly too high (57)."}, "notes": ["The constants are the independent ones, in Voigt's notation, with x along a and y in the plane of a and b.", "The first three moduli are a polycrystal's, as Hill's means of Reuss's and Voigt's bounds, and they give the sound speeds and the Debye temperature. The hydrostatic bulk modulus is a single crystal's, in the limit of zero pressure. The minimum conductivity is Cahill's estimate of what vibrations alone would carry in the same solid fully disordered, at high temperature, and isn't the crystal's.", "An elastically stable crystal can still have unstable vibrations.", "The remaining notes are on the crystal's structure and ground state.", "The gap in r²SCAN is typically 20 to 30% too narrow, by our tests."], "caution": "Some of these results are doubtful; see the notes after them.", "structure": {"cell": {"a": 10.436, "b": 6.548, "c": 10.475, "beta": 111.76}, "sites": [["K", "4e", 0.0599, 0.0903, 0.197], ["K", "4e", 0.1627, 0.6057, 0.0831], ["K", "4e", 0.3672, 0.6708, 0.8884], ["K", "4e", 0.4298, 0.1999, 0.7977], ["Ge", "4e", 0.2415, 0.1341, 0.9903], ["O", "4e", 0.0784, 0.2602, 0.4673], ["O", "4e", 0.2227, 0.4981, 0.3369], ["O", "4e", 0.3039, 0.5315, 0.6357], ["O", "4e", 0.362, 0.1619, 0.5186]], "relaxed_in": "r²SCAN", "starting_structure": "a measured one from the Crystallography Open Database"}, "values": {"bulk_modulus_GPa": 36.8, "shear_modulus_GPa": 10.1, "young_modulus_GPa": 27.8, "poisson_ratio": 0.37, "elastically_stable": true, "elastic_constants_GPa": {"C11": 63.0, "C12": 27.7, "C13": 25.2, "C22": 66.0, "C23": 18.1, "C33": 61.2, "C44": 3.7, "C55": 16.6, "C66": 8.7, "C15": -1.4, "C25": -2.0, "C35": -0.3, "C46": -3.5}, "density_g_per_cm3": 2.93, "hydrostatic_bulk_modulus_GPa": 36.6, "bulk_modulus_bounds_GPa": [36.6, 36.9], "shear_modulus_bounds_GPa": [6.4, 13.7], "universal_anisotropy_index": 5.7, "bulk_over_shear_modulus": 3.64, "young_moduli_along_x_y_z_GPa": [45.8, 52.7, 50.2], "linear_compressibilities_along_x_y_z_per_TPa": [7.73, 9.09, 10.5], "longitudinal_sound_speed_km_per_s": 4.14, "transverse_sound_speed_km_per_s": 1.86, "mean_sound_speed_km_per_s": 2.09, "debye_temperature_K": 236, "minimum_lattice_thermal_conductivity_W_per_m_K": 0.63}, "ground_state": {"method": "r²SCAN", "program": "dft", "energy_above_hull_meV_per_atom": 0, "magnetic_order": "none"}, "notes_on_the_results": {"notes": ["The crystal is so anisotropic that its polycrystal's shear modulus, and what follows from that, is only a rough guide."]}, "run_times": {"this_property": ["r²SCAN relaxation in a fixed cell for the elastic constants, 9 runs (36 atoms, 32 k-points): from 17 s (4 steps) to 2.1 min (5 steps) on 16 vCPUs, summing to 8.0 min."]}}